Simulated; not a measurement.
{"formula": "Li4CoPoO6", "space_group": "C2", "property": "refractive index and optical absorption", "method": {"name": "r²SCAN+U by independent particles, moved to HSE06's gap, without excitons, local fields, phonons or spin–orbit coupling", "program": "dft", "known_error": "We have no test on magnets, and in our tests on 54 other crystals with direct gaps over 1.2 eV, it missed the refractive index measured below the gap by 3% on average."}, "notes": ["In a magnet one shift for all transitions is crude, and those within an ion's own shell, which colour many such crystals, are missing. If p, d or f levels of Po form a band edge, spin–orbit coupling mixes them, which can brighten a weak or forbidden transition, though not one that parity forbids, and can shrink the spread between polarisations.", "The onsets share the error of HSE06's gap. In our tests on 44 magnetic insulators of 3d metals, HSE06 missed the measured gap, mostly an edge of absorption, by 0.7 eV on average, and was usually too wide.", "The remaining notes are on the crystal's structure and ground state.", "Nearly all the compounds of Po from which the hull is built are copies of like elements' compounds, so a missing competing phase is likelier than usual.", "In our tests on oxides, the gap in r²SCAN with a U missed measured ones by 0.5 eV on average, and was about as often too wide as too narrow.", "r²SCAN+U can choose the wrong magnetic order, or give one to a crystal that really has none."], "caution": "Some of these results are doubtful; see the notes after them.", "values": {"refractive_index_at_long_wavelengths": 2.05, "electronic_permittivity": 4.2, "refractive_index_at_589_nm": 2.2, "refractive_index_at_589_nm_by_polarisation": {"at 31° from c": 2.08, "at 11° from a": 2.23, "along b": 2.27}, "birefringence_at_long_wavelengths": 0.095, "birefringence_at_589_nm": 0.185, "abbe_number": null, "onset_of_direct_absorption_at_1_per_μm_eV": 2.42, "onset_above_band_gap_eV": 0.5, "onset_of_direct_absorption_at_10_per_μm_eV": 2.68, "direct_absorption_at_589_nm_per_μm": 0.07, "efficiency_of_an_ideal_solar_cell_0.5_μm_thick_by_direct_absorption_percent": 12.1}, "structure": {"cell": {"a": 5.264, "b": 9.125, "c": 5.201, "beta": 109.86}, "sites": [["Li", "2a", 0, 0, 0], ["Li", "2a", 0, 0.3277, 0], ["Li", "2a", 0, 0.6483, 0], ["Li", "2b", 0, 0.4902, 0.5], ["Co", "2b", 0, 0.1577, 0.5], ["Po", "2b", 0, 0.8249, 0.5], ["O", "4c", 0.2313, 0.9868, 0.7425], ["O", "4c", 0.2448, 0.6662, 0.7391], ["O", "4c", 0.2419, 0.8211, 0.2662]], "relaxed_in": "r²SCAN+U (U = 2.3 eV on Co)", "starting_structure": "a guess, made by putting other elements into another crystal's structure, with its cell estimated from like compounds, by learned potentials and a fit to DFT's volumes"}, "ground_state": {"method": "r²SCAN+U", "program": "dft", "energy_above_hull_meV_per_atom": 41, "magnetic_order": "antiferromagnetic"}, "notes_on_the_results": {"notes": ["Every transition is moved up by 0.66 eV, which makes the least direct gap 2.00 eV, as in HSE06. The band gap in HSE06 is 1.92 eV, and without phonons nothing is absorbed between the two.", "The transition across r²SCAN+U's least direct gap is forbidden or nearly so: its Kane energy 2|p|²/m is under 0.01 eV. The first transition at that point whose mean Kane energy is 1 eV or more lies 1.43 eV higher.", "Direct absorption that is under 1 per μm, but can still matter in a thick piece, begins at the least direct gap of 2.00 eV.", "Some polarisation reaches 1 per μm at 2.36 eV, and at 2.57 eV all of them do, a spread of 0.21 eV. The first polarisation lies along b and the last nearly perpendicular to the ab plane, 90° apart.", "Up to 9 eV, the mean ε₂, smoothed by 0.1 eV, has peaks of 1.8 at 2.8 eV, 2.2 at 4.0 eV, 2.5 at 7.1 eV and 6.0 at 8.2 eV.", "Light of 589 nm lies above the direct gap, so the index there is the real part of a complex one, which we haven't tested and which can change fast with the wavelength. The mean index rises by 0.2722 from 656 to 486 nm, for an Abbe number of 4.4, which doesn't count, since the crystal absorbs at or near those wavelengths.", "Sunlight (AM1.5G) offers 16.4 mA/cm² above the band gap of 1.92 eV, of which a film 500 nm thick on a mirror, with no reflection at its front, absorbs 8.2 by direct transitions. With only the radiative loss of a perfect absorber with that gap, a film's efficiency would be 12.1%."]}, "run_times": {"this_property": ["HSE06 single point with band energies (24 atoms, 36 k-points, bands at 4 k-points, spin-polarised): 82 s on 16 vCPUs (AMD EPYC).", "r²SCAN+U single point with independent-particle optics, 2 runs (24 atoms, 144 k-points, spin-polarised): 36 s (1 k-point for the optics, 40 empty bands) and 20 min (68 empty bands, k·p interpolation between the k-points) on 16 vCPUs.", "Together these used 6.0 vCPU-hours."]}}